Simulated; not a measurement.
{"formula": "Ba3CuRu2O9", "space_group": "C2/m", "property": "altermagnetism and spin splitting", "method": {"name": "r²SCAN+U (U = 3 eV on Cu)", "program": "dft", "known_error": "Its classing of a given order agreed with a second analysis for all 137 antiferromagnets in our tests, so it is as sure as the calculated order and structure."}, "notes": ["The remaining notes are on the crystal's structure and ground state.", "r²SCAN+U can choose the wrong magnetic order, or give one to a crystal that really has none.", "Where Cu is beyond divalent, the gap and the moments can be false: r²SCAN with a U gave both to LaCuO₃, whose films are paramagnetic metals (Wang et al., arXiv:2504.07369, 2025).", "With a U, an order of the d orbitals can distort a crystal far more than it really does."], "caution": "The crystal's structure or ground state is in some doubt; see the notes after the results.", "values": {"is_altermagnet": false, "largest_spin_moment_within_a_sphere_μB": 1.38}, "structure": {"cell": {"a": 10.049, "b": 5.594, "c": 7, "beta": 93.11}, "sites": [["Ba", "2a", 0, 0, 0], ["Ba", "4i", 0.3322, 0, 0.6627], ["Cu", "2c", 0, 0, 0.5], ["Ru", "4i", 0.3373, 0, 0.1684], ["O", "2b", 0, 0.5, 0], ["O", "4e", 0.25, 0.25, 0], ["O", "4i", 0.1873, 0, 0.3175], ["O", "8j", 0.079, 0.2535, 0.6738]], "relaxed_in": "r²SCAN+U (U = 3 eV on Cu)", "starting_structure": "a calculated one from the Alexandria database"}, "ground_state": {"method": "r²SCAN+U", "program": "dft", "energy_above_hull_meV_per_atom": 14, "magnetic_order": "antiferromagnetic"}, "notes_on_the_results": {"notes": ["In the calculated order, spins are parallel out to 3.93 Å, and opposed in all of the Ru–Ru pairs at 4.00 Å and in all at 4.13 Å. The real crystal's pattern can be another.", "It isn't an altermagnet, since a translation takes one spin's atoms to the other's, which makes the two spins' bands the same at every k-point. None of the orders that were searched is one.", "The remaining notes are on the crystal's structure and ground state.", "The crystal's relaxation began in space group P-3m1 with 15 atoms in the primitive cell, and didn't keep that symmetry.", "The crystal lies 14 meV per atom above another structure of this formula, one from the Materials Project in space group P2_1/m.", "The crystal has moments on Ru, which has no U, and in our tests on such compounds the gap in r²SCAN+U was typically a third of HSE06's.", "The ground state leaves out spin–orbit coupling, which is strong on Ru, and can change or remove the moments, and with them the order and any gap."]}}